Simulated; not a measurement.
{"step": "MoCp(CO)2(NO)* + H* → Mo(CO)2(NO)* + CpH*", "covered_by": "H*, 18 in the cell, or 10.8 a nm²", "abbreviations": {"CpH": "cyclopentadiene, C5H6", "Cp": "cyclopentadienyl, C5H5"}, "face": "Mo(321)", "about": "Part of a network of reactions for the thermal atomic layer deposition of Mo on itself. The slab was cut from the crystal at rev-vdW-DF2's lattice (a = 3.149 Å), and is 8.2 Å thick, with its lowest 45% of atoms held. It has narrow (110) terraces, between close-packed steps. In rev-vdW-DF2's tests of this slab with Cl, CO and an adatom, a finer k-mesh than the energies' moved an energy of adsorption by up to 0.02 eV (0.9%), a wider cell (where the site was the same) by 0.010 eV (0.5%), and more held layers by 0.007 eV (0.4%), where the percentages are of those energies' mean size.", "method": "Plane-wave PAW DFT in our DFT code. rev-vdW-DF2 made the structures and vibrations, from starts that learned potentials proposed, and r²SCAN+rVV10, optB88-vdW and RPBE are single points on those structures. optB88-vdW is close kin to rev-vdW-DF2, so their agreement shows little. RPBE has no dispersion, so it binds large fragments too weakly, to the slab and to each other. A star marks what is adsorbed. Energies are electronic, with no zero-point energy unless they say so. PET-MAD ran with D3 dispersion. The slab is Mo99, with its lowest 45 atoms held, in a cell of 1.67 nm² by 25 Å, with a dipole correction. Its k-mesh is 2×2 shifted for structures and 2×2 shifted for energies, which are extrapolated from a Gaussian smearing of 0.2 eV. Each energy had a search for lower electronic states. rev-vdW-DF2's also tested for a magnet, and the other methods have spin only where it found one. In a bond or a structure the slab's atoms are marked (s) and the layer's (l), and z is from the slab's highest atom under the layer alone. Atoms count as bonded within 1.22 times the sum of their covalent radii plus 0.1 Å, and hollows of different stacking aren't told apart. Wavenumbers are with the slab held still, so by the reduced mass the stretch of a bond to one of its atoms is too low, by up to about half where that atom is much the lighter. The layer is held still too, so the stretch of a heavy atom's bond to one of its light atoms can be several times too low. The layer's copies are spectators, and whatever the equation names is added to them. Every structure has that same count, which stay whole on the slab but are arranged anew, and its energy is taken against the layer alone, as its own search arranged it, which needn't be the lowest way. What is added can squeeze the spectators into the rest of a small cell, which can cost more than on a wide face at this coverage. Only a metal atom that is added, bare or in a complex, may bond to spectators, and not if one of its ligands is their like. Any other bond to one counts as another species, and so as another step. Whether such a layer would form, or last at a process's temperature, isn't tested here. Each reactant and product is at its lowest found, in a cell of its own with the whole layer. But MoCp(CO)2(NO)* was sought by landing the free molecule, so a lower form may lie behind a barrier. A path may pass through such a form, and the values still count from the given one.", "the_layer_alone_in_rev-vdW-DF2": {"copies_by_their_bonds": {"H to 2 Mo": 9, "H to 3 Mo": 9}}, "search": "The learned potential PET-MAD began 64 scans, and refined the lowest. DFT tried 2 of its lowest paths, and a lower one may exist. Moves between sites, of the spectators too, are taken to be faster than the step.", "known_errors": ["Against 15 barriers of small molecules on Ru, Rh, Ir and NiAl, derived from measurements (three are those of functionals that match molecular beams, one of them RPBE), the mean absolute error was 0.41 eV (46% of the mean size) in rev-vdW-DF2, 0.50 (55%) in r²SCAN+rVV10, 0.35 (39%) in optB88-vdW and 0.16 (18%) in RPBE. On average rev-vdW-DF2 put the 7 from the gas 0.56 eV (77%) too low, the 5 splittings on the surface 0.29 eV (31%) too low and the 3 recombinations 0.28 eV (22%) too high. In rev-vdW-DF2, 29 differences between them of over 0.2 eV (0.87 on average) were 58% off, and 86% had the right sign. So rev-vdW-DF2 missed our pass mark (0.2 eV and 25%, with differences under 50% off and 85% right in sign). RPBE met it. Trends between faces are barely tested. No measured case had a halogen, a precursor or a large ligand, or was on Mo or a silicide.", "In all 26 whole reactions that were checked against tabulated enthalpies (of metal halides, carbonyls and RuO₄), all four methods put the way from the gaseous precursor to the film too far uphill, by a mean 1.6 to 1.9 eV a molecule (47% to 57% of the mean size). Their spread doesn't show this error, and how it's shared among the steps is unknown.", "That check is of clean faces. Among spectators only two values were checked, water's binding among O on Ru and CO's barrier to burning among O on Rh (with 0.44 of a layer, against the measured 0.5), and the mean absolute error was 0.18 eV (20% of the mean size) in rev-vdW-DF2, 0.33 (37%) in r²SCAN+rVV10, 0.18 (21%) in optB88-vdW and 0.27 (30%) in RPBE. These are too few for a pass.", "A lower arrangement may exist. A fragment that is no step's reactant has seldom had such a start.", "Of 161 random states and tops on covered faces, a search twice as long from another seed found one lower by over 0.1 eV for 29 (18%), by 1.12 eV at most, and only a higher one for 25. It found one for 1 of the 2 that had none.", "In 14 random cases with no spin in the narrower cells, VASP's r²SCAN+rVV10 gave the saddles' heights over their two ends within 0.008 eV of this program's on average (1.0% of their mean size), and 0.04 eV at worst."], "outcome": "On the lowest proposed path DFT couldn't converge this step's saddle, so the barrier is only an estimate, which may be too high or too low. The top is no stationary point: DFT relaxed it with its reacting coordinates held where PET-MAD's path was highest, and with springs on any other bond within the adsorbate that was about to part. ", "in_rev-vdW-DF2": {"apart": {"MoCp(CO)2(NO)*": "Mo to 5 Mo; C to 3 Mo; O to 2 Mo (×2); C to 4 Mo; O to 3 Mo; N to 3 Mo", "H*": "H to 2 Mo"}, "at_the_top": {"bonds_to_the_slab_Å": {"Mo1–Mo(s)": [2.54, 2.72, 2.82, 2.91, 3.0, 3.02], "C2–Mo(s)": [2.51], "C8–Mo(s)": [2.69], "C10–Mo(s)": [2.54], "C12–Mo(s)": [2.12, 2.14, 2.46], "O13–Mo(s)": [2.1, 2.25], "C14–Mo(s)": [2.17, 2.19, 2.27, 2.38], "O15–Mo(s)": [2.16, 2.25, 2.48], "N16–Mo(s)": [2.05, 2.06, 2.57], "O17–Mo(s)": [2.08, 2.14], "H18–Mo(s)": [1.84, 2.03, 2.08]}, "own_bonds_Å": {"C2–C4": 1.41, "C4–C6": 1.41, "C6–C8": 1.41, "C2–C10": 1.48, "C8–C10": 1.44, "Mo1–C12": 2.13, "C12–O13": 1.34, "Mo1–C14": 2.18, "C14–O15": 1.39, "Mo1–N16": 2.06, "N16–O17": 1.6}, "bader_charge_e": -3.96, "bader_charges_e": {"Mo1": 0.82, "C2": -0.17, "C4": -0.04, "C6": -0.05, "C8": -0.09, "C10": -0.14, "C12": -0.24, "O13": -1.06, "C14": -0.41, "O15": -1.04, "N16": -0.84, "O17": -0.75}, "work_function_eV": {"the_layer_alone": 5.09, "with_it": 4.52}, "wavenumbers_cm-1": "522i 428i 44i 67 100 118 150 156 189 212 215 245 269 295 337 344 356 366 386 423 431 438 453 474 492 537 570 597 736 748 792 802 827 866 891 915 962 997 1051 1059 1073 1098 1106 1227 1290 1331 1391 1421 1432 3045 3113 3122 3131 3146", "to_the_nearest_spectators_Å": ["H3–H(l) 1.98", "O17–H(l) 2.49", "C10–H(l) 2.67"]}}, "notes": ["Some of the clean face's values are from a cell of another width.", "The clean face's top is no saddle.", "Past the top further bonds part, to give MoN(CO)2* + CpH* + O*, so the path doesn't end at the equation's products."], "doubts": ["Some of these results are doubtful; see the notes after them."], "notes_on_the_results": {"doubts": ["In rev-vdW-DF2 1 of 4 starts of MoCp(CO)2(NO)* didn't stay as they were.", "On PET-MAD 11 of 64 starts of MoCp(CO)2(NO)* on the clean face broke up, so it may split as it lands. Its state is only the lowest that stayed whole."]}, "run_times": ["a search for a fragment's layers with the learned potential PET-MAD (139 atoms): 1,909 s on 16 vCPUs (AMD EPYC).", "anneals by molecular dynamics, and relaxations with a learned potential, and not DFT (117 atoms): 124 s on one shared H100.", "relaxations with a learned potential, and not DFT (117 atoms): 2 s on one shared H100.", "rev-vdW-DF2 relaxation of a slab in our DFT code, 5 runs (117 atoms): 101 to 278 s each on 16 vCPUs (AMD EPYC, Intel Xeon).", "rev-vdW-DF2 single point on a slab in our DFT code, with a search for lower electronic states, 4 runs (117 to 135 atoms): 66 to 1,038 s each on 16 vCPUs (AMD EPYC).", "a search for a fragment's poses with the learned potential PET-MAD (116 atoms): 891 s on 16 vCPUs (AMD EPYC).", "a search for a step's saddles with the learned potential PET-MAD, 2 runs (117 to 135 atoms): 4,434 to 9,563 s each on 16 vCPUs (AMD EPYC, Intel Xeon).", "a search for a fragment's poses among spectators with the learned potential PET-MAD (134 atoms): 1,571 s on 16 vCPUs (AMD EPYC).", "rev-vdW-DF2 search for a saddle and its ends in our DFT code, with the learned potential PET-MAD choosing the steps (135 atoms): 5,547 s on 16 vCPUs (AMD EPYC).", "r²SCAN+rVV10 single point on a slab in our DFT code, with a search for lower electronic states, 2 runs (117 to 135 atoms): 304 to 314 s each on 16 vCPUs (AMD EPYC).", "optB88-vdW single point on a slab in our DFT code, with a search for lower electronic states, 2 runs (117 to 135 atoms): 72 to 89 s each on 16 vCPUs (AMD EPYC).", "RPBE single point on a slab in our DFT code, with a search for lower electronic states, 2 runs (117 to 135 atoms): 67 to 104 s each on 16 vCPUs (AMD EPYC, Intel Xeon).", "rev-vdW-DF2 force constants of an adsorbate by finite differences in our DFT code, 3 runs (135 atoms): 1,317 to 3,938 s each on 16 vCPUs (AMD EPYC, Intel Xeon)."]}